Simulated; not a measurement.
{"formula": "InGa2Sb3", "space_group": "Cc", "property": "second-order optical susceptibility", "method": {"name": "r²SCAN perturbation theory to third order, for the electrons at low frequency with the ions held, on the structure from r²SCAN+rVV10", "program": "The DFT code, with our own scripts for the figures over directions", "known_error": "The error of these figures isn't known, since our tests against measurement counted no such run."}, "notes": ["The response has local fields but no excitons, and keeps r²SCAN's own gap, which is about 0.3 eV on its k-mesh, though a mesh can miss the band edges.", "If spin–orbit coupling, which this response leaves out, makes the real gap narrower than r²SCAN's is without it, the electrons' response is probably larger, and if it closes or inverts the gap these values don't hold.", "The remaining notes are on the crystal's structure and ground state.", "The ground state's two gaps alone don't show whether spin–orbit coupling has inverted the bands.", "With spin–orbit coupling a gap in r²SCAN+rVV10 is usually too narrow, unless the bands are inverted, so it needn't be nearer the real one than the gap without."], "caution": "Some of these results are doubtful; see the notes after them.", "structure": {"cell": {"a": 7.64, "b": 13.249, "c": 7.629, "beta": 109.3}, "sites": [["In", "4a", 0, 0.0855, 0], ["Ga", "4a", 0.0002, 0.4168, -0.0002], ["Ga", "4a", 0.4995, 0.246, 0.9993], ["Sb", "4a", 0.3652, 0.4079, 0.1119], ["Sb", "4a", 0.3684, 0.2412, 0.6294], ["Sb", "4a", 0.3898, 0.0817, 0.1312]], "relaxed_in": "r²SCAN+rVV10", "starting_structure": "a calculated one from the Alexandria database"}, "values": {"powder_d_pm_per_V": null, "largest_d_with_pump_and_harmonic_polarised_alike_pm_per_V": null}, "ground_state": {"method": "r²SCAN+rVV10", "program": "dft", "energy_above_hull_meV_per_atom": 7, "magnetic_order": "none"}, "notes_on_the_results": {"notes": ["This run failed a check, so its figures are only in these notes, as calculated, and aren't given as values. In r²SCAN+rVV10 the least direct gap is only 0.32 eV, under our limit of 0.7 eV, below which a response of third order depends strongly on the gap, and may not be converged.", "d = χ⁽²⁾/2 in pm/V, with x along a, y along b and z normal to both: d₃₃ = −564, d₁₂ = −403, d₁₁ = +397, d₃₂ = +277, d₃₁ = +266, d₁₃ = +0.45, and symmetry gives the rest.", "Kurtz and Perry's root mean square over orientations, as for a powder, is 409 pm/V. With the pump and its harmonic polarised alike, d reaches 564 pm/V, along z.", "The electrons' refractive index at low frequency is 3.956 for light polarised at θ = 66° from z and φ = 180° from x; 3.958 along b; 3.962 at θ = 24° from z and φ = 0° from x (x lies along a, and z is normal to a and b). Miller's ratio, the powder's d over the cube of the mean susceptibility of 14.7, is 0.130 pm/V. The run bounds its own numerical error at 3.39 pm/V in an entry of d.", "The remaining notes are on the crystal's structure and ground state.", "In r²SCAN+rVV10, a gap as narrow as this crystal's is often half the real one, or less."]}, "run_times": {"this_property": ["r²SCAN DFPT Raman tensors and χ⁽²⁾ with their ground state (12 atoms, 3×3×3 k-mesh, 8×8×8 k-mesh for the density and further k-points of its own for the field's response): 2.2 h on 16 vCPUs (AMD EPYC)."]}}